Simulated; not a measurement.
{"reaction": "BiCl2Br → BiCl2 + Br", "what": "Loss of Br from bromodichlorobismuth as a radical, in the gas", "about": "Each species is calculated as one uncharged molecule in vacuum, in its lowest form found, whatever its form in a real solid, liquid or vapour. Molecules are chosen to fill series, and some have never been made.", "series": ["Loss of Br from MCl2Br as a radical, in the gas", "Loss of X from BiCl2X as a radical, in the gas", "Loss of Br from BiBrZ2 as a radical, in the gas"], "method": {"program": "The DFT code, in Gaussian basis sets, with all electrons and scalar relativity (X2C).", "structures": "Shapes, conformers and spins were searched with the learned potential OrbMol-v2. The lowest few of each spin were then relaxed in PBE0-D3(BJ), which also gave the harmonic vibrations. That used x2c-TZVPPall on C and H, and the energies' basis on other atoms.", "energies": "Single points on those structures, each with a search for lower electronic states, in x2c-TZVPPall (quadruple zeta from K on) with added diffuse functions, and with no counterpoise correction. Open shells are unrestricted, and so is a singlet where that lowers it. Each species has the spin that is lowest in ωB97M-V, which is the main method. ωB97M(2) is a double hybrid.", "CCSD(T)": "On restricted Hartree–Fock orbitals, in x2c-TZVPPall, plus MP2's change on going to x2c-QZVPPall with added diffuse functions. Hf to Hg instead have cc-pwCVTZ-PP and cc-pwCVQZ-PP, with core potentials. The valence is correlated, with any shells just under it, and the rest is frozen. It isn't extrapolated to a complete basis.", "thermal_terms": "An ideal gas at 1 bar, of rigid rotors with PBE0-D3(BJ)'s unscaled harmonic vibrations. The entropy of modes under about 100 cm⁻¹ is damped by Grimme's formula. Only one conformer counts, so entropies and free energies of floppy molecules are rough. All the methods share these terms, and the spin–orbit shift.", "charges_and_bond_orders": "Intrinsic charges and spin populations come from the DFT code's own form of intrinsic atomic orbitals, and bond orders are Wiberg–Mayer indices in similar orbitals.", "spin_orbit_coupling": "Its shift is that of self-consistent two-component PBE0, in a triple-zeta basis with spin–orbit core potentials on heavy atoms. A light degenerate radical has its first-order lowering instead, and a free F, Cl or Br atom has its hydride's shift plus that lowering (an atom's from the DFT code's built-in PBE atom)."}, "check_against_measurements": "This reaction counts as unchecked, as the check had too few cases like it. On 36 measured main-group bond enthalpies (nearly all to H, halogens or alkyls, and none of them to Ga or In), ωB97M-V is off by a mean of 10 kJ/mol (3.1%), and passes the marks that were set beforehand.", "check_of_the_search": "Of 139 random reactions that were searched again, with 2.5 times the effort and other random starts, 0 of 263 species and 2 of 32 saddles came out over 4 kJ/mol lower. The largest fall in a barrier was 41 kJ/mol (13%). The reaction enthalpies moved by a mean of 0.1 kJ/mol (0.04%). That leaves out 1 whose repeat hadn't ended.", "products_less_reactants": {"enthalpy_at_298_K_kJ_per_mol": {"ωB97M-V": 235.9, "PBE0-D3(BJ)": 252.6, "r²SCAN-D4": 256.4, "ωB97M(2)": 249.0, "CCSD(T)": 245.8}, "agreement": "The 5 values agree on its sign. They span 20 kJ/mol, or 9% of ωB97M-V's.", "its_parts_kJ_per_mol": {"ωB97M-V electronic energy": 271.5, "spin–orbit shift": -34.0, "PBE0-D3(BJ) zero-point energy": -2.4, "heating to 298 K": 0.9}, "PBE0-D3(BJ)_entropy_at_298_K_J_per_mol_K": 126, "ωB97M-V_Gibbs_energy_at_1_bar_kJ_per_mol": {"298 K": 198, "500 K": 172, "700 K": 145}, "D3(BJ)_dispersion's_part_of_PBE0's_value_kJ_per_mol": 7.5}, "the_broken_bond_in_PBE0-D3(BJ)": {"ligand": "Br", "distances_Å": {"Bi–Br": 2.572}, "bond_order": 0.91, "relaxed_force_constant_N_per_m": 171, "ligand's_intrinsic_charge_e": -0.31, "ligand's_Bader_charge_e": -0.45, "electronic_energy_to_part_the_unrelaxed_fragments_kJ_per_mol": 287, "their_relaxation_afterwards_kJ_per_mol": {"the rest": 0, "the ligand": 0}}, "ceilings_on_the_rate": {"method": "A rough ceiling, as no path was searched: the equilibrium constant, times the rate at which the two products would rejoin if every collision of hard spheres 5 Å across did so, and at most kT/h. A barrier to rejoining, a change of spin or the need to line up makes the real rate lower, perhaps by powers of ten. It's the forward rate alone, in the high-pressure limit, so a small molecule at a reactor's pressure can be far slower, and a surface far faster. The rates aren't checked against measurements, and an error of 10 kJ/mol changes one 8-fold at 300 °C. The methods share their entropies, whose error can be tenfold too, and isn't in the spread.", "200 °C": {"log10_of_the_rate_per_s": {"ωB97M-V": -9.7, "PBE0-D3(BJ)": -11.5, "r²SCAN-D4": -11.9, "ωB97M(2)": -11.1, "CCSD(T)": -10.7}, "spread_across_methods_in_powers_of_ten": 2.3, "in_ωB97M-V": {"set_by": "the products' parting", "ΔH_kJ_per_mol": 235, "log10_of_the_prefactor_of_exp(−ΔH/RT)_per_s": 16.3}}, "300 °C": {"log10_of_the_rate_per_s": {"ωB97M-V": -5.1, "PBE0-D3(BJ)": -6.6, "r²SCAN-D4": -7.0, "ωB97M(2)": -6.3, "CCSD(T)": -6.0}, "spread_across_methods_in_powers_of_ten": 1.9, "in_ωB97M-V": {"set_by": "the products' parting", "ΔH_kJ_per_mol": 235, "log10_of_the_prefactor_of_exp(−ΔH/RT)_per_s": 16.3}}, "400 °C": {"log10_of_the_rate_per_s": {"ωB97M-V": -1.9, "PBE0-D3(BJ)": -3.2, "r²SCAN-D4": -3.5, "ωB97M(2)": -2.9, "CCSD(T)": -2.7}, "spread_across_methods_in_powers_of_ten": 1.6, "in_ωB97M-V": {"set_by": "the products' parting", "ΔH_kJ_per_mol": 235, "log10_of_the_prefactor_of_exp(−ΔH/RT)_per_s": 16.3}}}, "species": [{"species": "BiCl2Br", "name": "bromodichlorobismuth", "formula": "BiBrCl2", "spin": "singlet", "starts_relaxed": {"by the learned potential": 16, "by DFT, until clearly higher": 3}, "in_PBE0-D3(BJ)": {"bonds_to_the_centre": [{"ligand": "Cl", "count": 2, "distances_Å": {"Bi–Cl": 2.426}, "bond_order": 0.85, "relaxed_force_constant_N_per_m": 198, "ligand's_intrinsic_charge_e": -0.38}, {"ligand": "Br", "count": 1, "distances_Å": {"Bi–Br": 2.572}, "bond_order": 0.91, "relaxed_force_constant_N_per_m": 171, "ligand's_intrinsic_charge_e": -0.31}], "angles_degrees": {"Br–Bi–Cl": [98], "Cl–Bi–Cl": [98]}, "centre's_charge_e": {"intrinsic": 1.08, "Bader": 1.49}, "dipole_moment_D": 3.58, "highest_filled_level_eV": -8.54, "orbital_gap_eV": 6.1, "zero_point_energy_kJ_per_mol": 7.1, "entropy_at_298_K_J_per_mol_K": 367, "strongest_harmonic_infrared_bands_[cm⁻¹,km/mol]": [[110, 2], [226, 31], [327, 68], [344, 35]], "atoms_Å": "Bi 0.000 0.000 0.000; Cl 1.988 -1.261 -0.585; Cl 1.061 2.159 0.305; Br -0.166 -0.689 2.472"}}, {"species": "BiCl2", "name": "bismuth dichloride", "formula": "BiCl2", "spin": "doublet", "⟨S²⟩_in_ωB97M-V": 0.753, "starts_relaxed": {"by the learned potential": 8, "by DFT, until clearly higher": 3}, "in_PBE0-D3(BJ)": {"bonds_to_the_centre": [{"ligand": "Cl", "count": 2, "distances_Å": {"Bi–Cl": 2.427}, "bond_order": 0.91, "relaxed_force_constant_N_per_m": 201, "ligand's_intrinsic_charge_e": -0.38}], "angles_degrees": {"Cl–Bi–Cl": [99]}, "centre's_charge_e": {"intrinsic": 0.76, "Bader": 1.06}, "centre's_intrinsic_spin_population": 0.92, "dipole_moment_D": 3.56, "highest_filled_level_eV": -6.25, "orbital_gap_eV": 2.89, "zero_point_energy_kJ_per_mol": 4.7, "entropy_at_298_K_J_per_mol_K": 319, "strongest_harmonic_infrared_bands_[cm⁻¹,km/mol]": [[106, 2], [327, 71], [347, 27]], "atoms_Å": "Bi 0.000 0.000 0.000; Cl 1.203 -1.969 0.754; Cl -2.207 -0.580 0.827"}}, {"species": "Br", "name": "bromine atom", "formula": "Br", "smiles": "[Br]", "spin": "doublet", "⟨S²⟩_in_ωB97M-V": 0.752}], "run_times": ["search over shapes, conformers and spins, with the learned potential OrbMol-v2, 2 runs (3 to 4 atoms): 9 to 10 s each on 4 vCPUs (AMD EPYC).", "PBE0-D3(BJ) relaxations and vibrations, in the DFT code, 3 runs (1 to 4 atoms): 7 to 386 s each on 4 vCPUs (AMD EPYC, Intel Xeon).", "single points in four functionals, with PBE0's charges and bond orders, in the DFT code, 3 runs (1 to 4 atoms): 12 to 111 s each on 4 vCPUs (AMD EPYC, Intel Xeon).", "PBE0 single points without and with spin–orbit coupling, in the DFT code, 3 runs (2 to 4 atoms): 3 to 20 s each on 4 vCPUs (AMD EPYC).", "CCSD(T) in a triple-zeta basis, and MP2 in a quadruple-zeta one, in the DFT code (4 atoms): 21 s on 16 vCPUs (AMD EPYC).", "CCSD(T) in a triple-zeta basis, and MP2 in a quadruple-zeta one, in the DFT code (3 atoms): 29 s on 8 vCPUs (AMD EPYC).", "CCSD(T) in a triple-zeta basis, and MP2 in a quadruple-zeta one, in the DFT code (1 atoms): 4 s on 4 vCPUs (AMD EPYC).", "PBE0-D3(BJ) single points of the two unrelaxed fragments, in the DFT code (3 atoms): 9 s on 4 vCPUs (AMD EPYC)."]}